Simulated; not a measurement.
{"fragment": "F", "formula": "F", "face": "Cu(111)", "about": "Part of a network of reactions for the thermal atomic layer deposition of Cu on itself. The slab was cut from the crystal at rev-vdW-DF2's lattice (a = 3.608 Å), and is 6.2 Å thick, with its lowest 50% of atoms held. In rev-vdW-DF2's tests of this slab with Cl, CO and an adatom, a finer k-mesh than the energies' moved an energy of adsorption by up to 0.02 eV (1.4%), a wider cell (where the site was the same) by 0.03 eV (2.2%), and more held layers by 0.04 eV (3.0%), where the percentages are of those energies' mean size.", "method": "Plane-wave PAW DFT. rev-vdW-DF2 made the structures and vibrations, from starts that learned potentials proposed, and r²SCAN+rVV10, optB88-vdW and RPBE are single points on those structures. optB88-vdW is close kin to rev-vdW-DF2, so their agreement shows little, and RPBE has no dispersion, so it binds large fragments too weakly. A star marks what is adsorbed. Each fragment is alone in its cell on a clean face, where a film that grows is crowded and rough. Energies are electronic, with no zero-point energy unless they say so. The slab is Cu64, with its lowest 32 atoms held, in a cell of 0.90 nm² by 20 Å, with a dipole correction. Its k-mesh is 2×2 shifted for structures and 4×4 shifted for energies, which are extrapolated from a Gaussian smearing of 0.2 eV. Each energy had a search for lower electronic states. rev-vdW-DF2's also tested for a magnet, and the other methods have spin only where it found one. Free molecules and solids were relaxed in rev-vdW-DF2 too, in cells and meshes of their own, and each method has one cutoff for them and the slab. Atoms count as bonded within 1.22 times the sum of their covalent radii plus 0.1 Å, and hollows of different stacking aren't told apart. Wavenumbers are with the slab held still, so by the reduced mass the stretch of a bond to one of its atoms is too low, by up to about half where that atom is much the lighter.", "search": "The learned potential PET-MAD relaxed 32 starts, which were made by docking it at random sites. Another learned potential relaxed 48 more starts. DFT relaxed 2 of the proposed structures.", "known_errors": ["Against 9 binding energies of H, O and small molecules on Ru, Rh and Ir, derived from measurements, the mean absolute error was 0.33 eV (29% of the mean size) in rev-vdW-DF2, 0.49 (43%) in r²SCAN+rVV10, 0.33 (29%) in optB88-vdW and 0.29 (25%) in RPBE. In rev-vdW-DF2, all of them were too strong. RPBE's error is mostly that of NH₃ and two alkanes, which it binds too weakly or not at all. In rev-vdW-DF2, 7 differences between them of over 0.2 eV (0.61 on average) were 25% off, and 100% had the right sign. So rev-vdW-DF2 missed our pass mark (0.2 eV and 25%, with differences under 50% off and 85% right in sign). Trends between faces are barely tested. No measured case had a halogen, a precursor or a large ligand, or was on Mo or a compound.", "A random 75 early fragments were searched again, about three times as hard and from another seed. In rev-vdW-DF2 that found a state over 0.1 eV lower (3% of a mean formation energy) in 6 of them, by at most 0.8 eV. The larger ones among them had had about 50 to 65 starts on PET-MAD, where later ones have 112."], "adsorption_energy_eV": {"reaction": "F(g) → F*", "unpaired_electrons_in_the_gas": 1, "rev-vdW-DF2": -4.07, "r²SCAN+rVV10": -4.13, "optB88-vdW": -4.05, "RPBE": -3.51, "range": "0.62 eV, 16% of their mean size (0.08 eV without RPBE)", "signs": "agree"}, "formation_energy_eV": {"reaction": "HF(g) → F* + 0.5 H2(g)", "rev-vdW-DF2": -0.18, "r²SCAN+rVV10": -0.46, "optB88-vdW": -0.25, "RPBE": 0.18, "range": "0.64 eV, 239% of their mean size (0.28 eV without RPBE)", "signs": "differ, but only by RPBE's"}, "desorption": {"about": "Whole, by detailed balance with an ideal gas, assuming that every collision sticks with no barrier, on 15 sites a nm². It may react sooner. The adsorbate's atoms vibrate harmonically on a rigid slab, with imaginary modes and those under 50 cm⁻¹ raised to that, which understates the entropy of what is loosely bound.", "°C": [200, 300, 400], "rev-vdW-DF2_zero_point_change_on_adsorbing_eV": 0.04, "free_energy_of_adsorption_at_10_Pa_eV": {"rev-vdW-DF2": [-3.07, -2.86, -2.66], "r²SCAN+rVV10": [-3.13, -2.92, -2.72], "optB88-vdW": [-3.05, -2.84, -2.63], "RPBE": [-2.5, -2.3, -2.09]}, "log10_rate_constant_per_s": {"rev-vdW-DF2": [-28.4, -20.9, -15.7], "r²SCAN+rVV10": [-29.1, -21.5, -16.2], "optB88-vdW": [-28.2, -20.7, -15.5], "RPBE": [-22.4, -16.0, -11.5], "range": [6.7, 5.5, 4.7], "range_without_RPBE": [0.9, 0.8, 0.7]}}, "in_rev-vdW-DF2": {"bonded": "F to 3 Cu", "bonds_to_the_slab_Å": {"F1–Cu(s)": [2.08, 2.08, 2.1]}, "bader_charge_e": -0.69, "work_function_eV": {"clean": 5.02, "with_it": 5.22}, "d_band_centre_of_the_bonded_atoms_when_clean_eV": -2.44, "largest_move_of_a_slab_atom_Å": 0.08, "wavenumbers_cm-1": "151 159 308", "poses_and_their_eV_above_it_on_the_structures_mesh": [["F to 3 Cu", 0.0], ["F to 3 Cu", 0.04]], "structure_Å": "F1 0.00 0.00 1.43; Cu(s) -0.02 -1.54 0.03; Cu(s) -1.35 0.78 0.03; Cu(s) 1.32 0.78 0.03"}, "run_times": ["a search for a fragment's poses with the learned potential PET-MAD (65 atoms): 32 s on 16 vCPUs (AMD EPYC).", "relaxations with a learned potential, and not DFT (65 atoms): 3 s on one shared H100.", "rev-vdW-DF2 relaxation of a slab, 3 runs (64 to 65 atoms): 23 to 39 s each on 16 vCPUs (AMD EPYC, Intel Xeon).", "rev-vdW-DF2 single point on a slab, with a search for lower electronic states, 3 runs (64 to 65 atoms): 17 to 555 s each on 16 vCPUs (AMD EPYC, Intel Xeon).", "r²SCAN+rVV10 single point on a slab, with a search for lower electronic states, 2 runs (64 to 65 atoms): 219 to 232 s each on 16 vCPUs (Intel Xeon).", "optB88-vdW single point on a slab, with a search for lower electronic states, 2 runs (64 to 65 atoms): 35 to 38 s each on 16 vCPUs (AMD EPYC).", "RPBE single point on a slab, with a search for lower electronic states, 2 runs (64 to 65 atoms): 31 to 141 s each on 16 vCPUs (AMD EPYC, Intel Xeon).", "rev-vdW-DF2 force constants of an adsorbate by finite differences in the DFT code (65 atoms): 179 s on 16 vCPUs (Intel Xeon)."]}